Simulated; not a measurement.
{"formula": "V2Ni9Sb", "space_group": "P4/mmm", "property": "altermagnetism and spin splitting", "method": {"name": "r²SCAN", "program": "dft", "known_error": "Its classing of a given order agreed with a second analysis for all 137 antiferromagnets in our tests, so it is as sure as the calculated order and structure."}, "notes": ["The values leave out spin–orbit coupling."], "caution": "The crystal's structure or ground state is in some doubt; see the notes after the results.", "values": {"is_altermagnet": false, "largest_spin_moment_within_a_sphere_μB": 0.58}, "structure": {"cell": {"a": 3.583, "c": 10.747}, "sites": [["V", "2g", 0, 0, 0.3364], ["Ni", "1c", 0.5, 0.5, 0], ["Ni", "2e", 0, 0.5, 0.5], ["Ni", "2h", 0.5, 0.5, 0.3411], ["Ni", "4i", 0, 0.5, 0.1824], ["Sb", "1a", 0, 0, 0]], "relaxed_in": "r²SCAN", "starting_structure": "a calculated one from the Alexandria database"}, "ground_state": {"method": "r²SCAN", "program": "dft", "energy_above_hull_meV_per_atom": 49, "magnetic_order": "antiferromagnetic"}, "notes_on_the_results": {"notes": ["In the calculated order, spins are opposed in all of the V–V pairs at 3.52 Å and in all at 3.58 Å. The real crystal's pattern can be another.", "It isn't an altermagnet, since a translation takes one spin's atoms to the other's, which makes the two spins' bands the same at every k-point. None of the orders that were searched is one.", "The remaining notes are on the crystal's structure and ground state.", "DFT often gives a metal weak moments that the real one lacks, so this one's may not be real."]}}